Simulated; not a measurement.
{"formula": "Ca6Sb2AsP", "space_group": "P2_1/c", "property": "point defect", "of": {"defect": "P vacancy"}, "method": {"name": "DD-RSH-CAM supercell at one k-point, with the atoms held where r²SCAN+rVV10 left them after a search in PBEsol, and corrected for its size", "program": "Our DFT code for the hybrid's energies, with VASP 6.6.1 for the search and the defect's orbitals, our DFT code for the band gap and the permittivities, and pydefect 0.10.1 for the correction", "known_error": "Seven anion vacancies' levels were 0.2 eV from measured ones on average. Those checks against measurement, and any on this hybrid's levels in the notes, took its energies from VASP, and weren't repeated with our DFT code's, which are used here."}, "notes": ["Charges from +3 to +1 were calculated, in a supercell of 60 atoms whose images lie 10.8 Å apart. There, at one mean-value k-point, away from Γ, VASP relaxed six defect structures with PBEsol, and then, with r²SCAN+rVV10, the best at each charge that the defect held. A relaxation stops, often at its first step in the second functional, once it is predicted to gain under 4 meV more in the first or 8 meV in the second, and that gain is counted. One that runs out of steps may have up to 50 meV left. The size correction (after Kumagai and Oba) uses a static permittivity of 16 to 28 by axis.", "The remaining notes are on the crystal's structure and ground state.", "The gap in r²SCAN+rVV10 is typically 20 to 30% too narrow, by our tests."], "caution": "Some of these results are doubtful; see the notes after them.", "values": {"host_band_gap_eV": 1.88, "stable_charges": [3, 2, 1, 0], "further_charges_may_be_stable": true, "transition_levels": [{"charges": "+3/+2", "above_valence_band_eV": 0.19, "below_conduction_band_eV": 1.69}, {"charges": "+2/+1", "above_valence_band_eV": 0.81, "below_conduction_band_eV": 1.07}, {"charges": "+1/0", "above_valence_band_eV": null, "below_conduction_band_eV": null}]}, "structure": {"cell": {"a": 7.446, "b": 7.862, "c": 12.933, "beta": 125.13}, "sites": [["Ca", "4e", 0.1357, 0.1926, 0.4413], ["Ca", "4e", 0.251, 0.6976, 0.4402], ["Ca", "4e", 0.3712, 0.0525, 0.2526], ["Sb", "4e", 0.2296, 0.0696, 0.7498], ["As", "2a", 0, 0, 0], ["P", "2d", 0.5, 0, 0.5]], "relaxed_in": "r²SCAN+rVV10", "starting_structure": "a calculated one from the Alexandria database"}, "ground_state": {"method": "r²SCAN+rVV10", "program": "our DFT code", "energy_above_hull_meV_per_atom": 13, "magnetic_order": "none"}, "notes_on_the_results": {"notes": ["VASP then ran DD-RSH-CAM on three of the defect's structures and on the perfect cell, with the atoms held. Those are the states that were stable in r²SCAN or might become so, and the hybrid hasn't tested any other charge. The valence-band top is the perfect cell's highest level, moved by r²SCAN's step from its k-point to the true top, and the gap of 1.9 eV is DD-RSH-CAM's by our DFT code. These values leave out spin–orbit coupling, which narrows the ground state's gap by 0.07 eV. DD-RSH-CAM's share of exact exchange falls from 100% at short range to 13% at long range, which is the inverse of the crystal's electronic permittivity, and is half way between at 0.4 Å. Our DFT code then ran each of VASP's DD-RSH-CAM supercells again, with its own PAW files, starting from VASP's spins, and sought no other spin. The hybrid's energies and forces, the potentials for its size corrections and the perfect cell's levels are all our DFT code's. VASP's runs give only the shapes and heights of the defect's orbitals, which decide whether a state counts, and the atoms' shares of the spin.", "As the Fermi level rises through the gap, the defect's charge goes from +3 to +2, then +1, then 0. (+3/+2) lies 0.19 eV above the valence-band top and 1.69 eV below the conduction-band bottom. (+2/+1) lies 0.81 eV above the valence-band top and 1.07 eV below the conduction-band bottom. (+1/0) isn't settled: at a charge of 0, its electron might trap itself in so polar a crystal, and no distortion that would trap it was calculated. It isn't known whether the defect can turn negative.", "Counting from the valence-band top, the study from r²SCAN+rVV10's energies, in HSE06's gap of 1.7 eV, has (+3/+2) at 0.00 eV; (+2/+1) at 0.77 eV; (+1/0) not settled. That puts (+3/+2) 1.69 eV and (+2/+1) 0.92 eV below HSE06's conduction-band bottom.", "At a charge of +3, its 6 nearest Ca (at first 2.79 to 2.84 Å away) move about 0.15 Å outwards. At a charge of +2, with one unpaired electron, its 6 nearest Ca (at first 2.79 to 2.84 Å away) move about 0.05 Å outwards. At a charge of +1, its 6 nearest Ca (at first 2.79 to 2.84 Å away) move by under 0.05 Å on average.", "That near the valence-band top, and at so high a charge, (+3/+2) may not lie in the gap at all, given the error of the correction for the cell's size."]}, "run_times": {"this_property": ["Our DFT code, r²SCAN DFPT permittivity and Born charges with their ground state (20 atoms, 36 k-points, further k-points of its own for the field's response): 88 s on 16 vCPUs (AMD EPYC).", "Our DFT code, RPA@r²SCAN dielectric matrix at one q-point with its ground state (20 atoms, 2 k-points, 2,583 empty bands, 100 eV screening cutoff): 2.4 min on 16 vCPUs (AMD EPYC).", "Our DFT code, DD-RSH-CAM single point (20 atoms, 24 k-points): 9.6 min on 32 vCPUs (Intel Xeon).", "Our DFT code, r²SCAN single point (20 atoms, 18 k-points): 20 s on 4 vCPUs (AMD EPYC).", "Our DFT code, r²SCAN single point (20 atoms, 72 k-points): 15 s on 16 vCPUs (AMD EPYC).", "Our DFT code, r²SCAN single point with band energies (20 atoms, 18 k-points, bands at 53 k-points): 15 s on 16 vCPUs (AMD EPYC).", "Our DFT code, r²SCAN single point with band energies (20 atoms, 18 k-points, bands at 5 k-points): 20 s on 4 vCPUs (AMD EPYC).", "Our DFT code, HSE06 single point (20 atoms, 24 k-points): 3.8 min on 32 vCPUs (AMD EPYC).", "Our DFT code, r²SCAN single point with band energies (20 atoms, 36 k-points, bands at 4 k-points): 11 s on 16 vCPUs (AMD EPYC).", "Our DFT code, r²SCAN DFPT Γ-point phonons, permittivity and Born charges with their ground state (20 atoms, 36 k-points, further k-points of its own for the field's response): 3.1 min on 16 vCPUs (Intel Xeon).", "pydefect, finite-size charge corrections, 15 runs: 2 to 3 s each on 4 vCPUs, summing to 35 s.", "Our DFT code, DD-RSH-CAM single point of a supercell, 4 runs (1 k-point): from 4.2 min (59 atoms) to 9.3 min (59 atoms, spin-polarised) on 4 vCPUs (Intel Xeon), summing to 26 min.", "Its runs, timed or not, include those on the perfect crystal, and the semilocal search for the defect's structures."]}}